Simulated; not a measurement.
{"material": "amorphous Zr₇₃Hf₂₇ oxynitride with 49% N", "nominal_atomic_percent": {"Hf": 10.36, "N": 30.2, "O": 31.43, "Zr": 28.01}, "how_its_cells_were_made": "The learned potential PET-MAD-S 1.6 cooled 6 melts of about 100 atoms (starting temperature 4300 to 4500 K) at 94 to 300 K/ps, with its pressure corrected to DFT's, to 45% of their starting temperature, and then to 300 K in a few ps. VASP, in r²SCAN+rVV10 without spin, then relaxed each glass's atoms and volume at 0 K. Springs kept the hot anions from pairing. So fast a quench leaves more disorder than a real glass has, and the composition may really crystallise or unmix.", "cell": "Number 1 of 6. One cell's values scatter about the glass's.", "atoms_in_the_cell": {"Hf": 10, "N": 30, "O": 31, "Zr": 28}, "structure": {"method": "A learned potential's quench, last relaxed in r²SCAN+rVV10 by our DFT code.", "cubic_cell_side_angstrom": 10.886, "positions_angstrom": {"Hf": [[8.26, 6.6, 4.02], [6.14, 10.88, 0.64], [5.7, 0.66, 5.91], [8.15, 10.65, 3.16], [0.57, 9.27, 1.06], [3.75, 4.16, 7.51], [9.63, 1.18, 0.85], [9.28, 7.69, 9.04], [6.45, 4.33, 5.38], [0.45, 10.15, 8.32]], "N": [[5.94, 3.78, 1.0], [2.35, 8.35, 10.85], [4.46, 10.3, 7.55], [9.69, 5.92, 2.89], [10.07, 8.85, 7.43], [10.49, 6.18, 8.37], [4.5, 8.07, 5.7], [9.48, 10.83, 4.8], [7.7, 1.27, 1.61], [1.95, 7.4, 5.23], [1.7, 0.16, 1.67], [1.88, 2.06, 4.39], [9.88, 10.4, 1.99], [7.55, 4.37, 3.59], [1.96, 8.39, 8.02], [0.56, 2.42, 10.59], [8.44, 3.33, 9.26], [4.65, 6.29, 0.54], [10.68, 8.47, 10.19], [9.67, 0.36, 9.76], [2.08, 0.15, 9.38], [7.08, 1.43, 4.54], [5.52, 4.27, 9.0], [0.93, 4.35, 3.09], [9.83, 7.61, 5.04], [7.81, 6.19, 9.51], [3.33, 5.71, 3.02], [7.1, 9.34, 10.67], [4.84, 2.3, 6.93], [5.01, 3.85, 3.9]], "O": [[4.16, 10.64, 0.36], [7.61, 8.74, 7.94], [1.73, 10.87, 6.77], [3.64, 2.41, 9.54], [7.54, 3.31, 6.75], [4.32, 1.62, 2.5], [5.01, 5.37, 6.43], [4.37, 10.55, 4.69], [1.98, 2.88, 7.43], [1.07, 7.84, 2.31], [2.88, 5.29, 8.95], [10.15, 3.46, 7.19], [7.36, 0.72, 7.3], [10.24, 0.89, 7.33], [4.02, 8.61, 2.67], [6.06, 10.27, 2.6], [5.98, 6.68, 3.98], [10.65, 2.16, 2.29], [2.74, 4.52, 5.63], [10.06, 2.68, 4.73], [7.19, 6.3, 1.31], [7.77, 8.63, 3.65], [0.16, 5.35, 5.6], [6.55, 1.02, 9.81], [1.58, 5.77, 0.42], [1.9, 10.09, 4.1], [6.67, 9.61, 5.69], [9.42, 3.98, 0.97], [4.96, 7.98, 9.13], [7.86, 5.79, 6.02], [2.76, 3.33, 1.13]], "Zr": [[7.9, 10.53, 9.04], [5.57, 5.4, 2.34], [0.5, 0.69, 3.65], [0.35, 7.19, 6.56], [3.01, 3.4, 3.3], [5.58, 8.61, 7.31], [3.02, 7.15, 1.55], [1.43, 6.93, 9.54], [6.38, 7.33, 10.56], [2.75, 9.29, 5.85], [8.82, 9.15, 5.85], [10.29, 2.29, 8.9], [8.87, 1.65, 5.96], [8.77, 4.89, 7.75], [3.08, 1.17, 7.79], [7.71, 4.53, 0.04], [3.45, 10.64, 2.73], [0.93, 3.47, 5.71], [6.22, 2.45, 2.84], [5.66, 8.75, 4.02], [6.43, 2.58, 8.46], [9.52, 3.88, 3.08], [2.4, 1.42, 0.1], [3.4, 9.38, 9.5], [0.77, 4.06, 1.03], [4.23, 4.36, 10.53], [0.62, 6.35, 3.69], [3.72, 6.24, 4.97]]}}, "density": {"method": "The volume that VASP's r²SCAN+rVV10 gave after the learned potential's quench.", "known_error": "It was 4% from the measured density (root mean square) in 45 oxide glasses and dense films.", "g_per_cm3": 6.77}, "thermal_conductivity": {"method": "Calculated by the harmonic theory of Allen and Feldman, in r²SCAN+rVV10 without spin, by our plane-wave PAW DFT code. That relaxed the cell's atoms again at its volume, to 0.003 eV/Å, and found its force constants by perturbation theory, at 500 eV and Γ. They were interpolated to 4×4×4 wavevectors, with the long-ranged forces of the Born charges. A mode's diffusivity sums its couplings to the others by the heat flux, and we gave that sum's delta function a Gaussian's standard deviation of 1.2 meV, which is four spacings of the lower half of the modes. The modes have Bose–Einstein statistics, and the structure is frozen at every temperature. Anharmonicity, the long free paths of sound waves, any electrons' heat and a film's interfaces are left out.", "known_error": "It usually reads low, and it failed its check on films. For about 55 bulk oxide glasses at room temperature, it gave a median 0.8 of the measured value, and 0.65 to 1.1 for eight in ten. About a quarter of those were measured as diffusivities, which we multiplied by our own heat capacities. For 19 oxide and nitride films the median was 0.8 too, but that range was 0.5 to 1.6, and it predicted the changes between one laboratory's films no better than assuming none. In–Zn and In–Ga–Zn oxides read 0.45 to 0.75, and no oxide of Hf or Zr could be checked. Other temperatures are nearly unchecked, and the cold values can be much lower still, as Si₃N₄'s was at 100 K.", "cautions": ["Some of these results are doubtful; see the notes after them."], "at_300_k_w_per_m_k": 0.9, "along_x_y_and_z_at_300_k_w_per_m_k": [0.9, 0.861, 0.939], "by_temperature_w_per_m_k": {"100 K": 0.439, "150 K": 0.616, "200 K": 0.745, "250 K": 0.836, "300 K": 0.9, "400 K": 0.98, "500 K": 1.02, "600 K": 1.05}, "notes_on_the_results": {"cautions": ["In this cell, some interpolated modes away from Γ are imaginary, and are left out."]}}, "dielectric_response": {"method": "Perturbation theory in r²SCAN+rVV10 by our DFT code, on a shifted 2×2×2 mesh, with the ions' part from the harmonic modes at Γ. One soft mode can dominate that part in a cell.", "known_error": "These weren't themselves checked against measurements. In 356 oxide cells both constants were a median 2% above those of a method in VASP, whose static constant erred by about 25% against measured oxides. That one was 1.6 to 1.8 times too high for five of nine films with much La or Zr, and only 0.4 to 0.6 of the four highest measured constants, those of Nb₂O₅, SrTa₂O₆, LaLuO₃ and a bismuth borate.", "electronic_dielectric_constant": 6.48, "static_dielectric_constant": 33.8, "mean_born_charges_e": {"Hf": 4.78, "N": -3.45, "O": -2.82, "Zr": 5.11}}, "notes_on_the_results": {"remarks": ["3 of the 6 melts showed Bragg peaks at first, and ended amorphous only when cooled again, faster."]}, "run_times": ["r²SCAN+rVV10 relaxation, perturbation theory with a field and Allen–Feldman sums in our DFT code (99 atoms): 678 s on 16 vCPUs (AMD EPYC)."]}